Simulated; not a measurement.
{"formula": "C15H12F2O2", "space_group": "P-1", "property": "refractive index and optical absorption", "method": {"name": "r²SCAN+rVV10 by independent particles, moved to HSE06's gap, without excitons, local fields, phonons or spin–orbit coupling", "program": "dft", "known_error": "In our tests on three crystals of molecules or rare-gas atoms the refractive index was 6 to 9% too high, partly because their relaxed cells are denser than the measured ones."}, "notes": ["Local fields, which are strong in a molecule or a molecular ion, would lower the index most along its bonds, and can halve the birefringence, though they hardly changed a carbonate's.", "The onsets rest on HSE06's gap, which is too narrow in such crystals, and leave out excitons, which lower a real edge and so take back much of that error, or reverse it. In our two tests, that gap lay 0.3 and 0.4 eV above the measured edge of absorption.", "Coordinates of k are in the reciprocal axes of the conventional cell.", "The remaining notes are on the crystal's structure and ground state.", "In a crystal of molecules, the gap in r²SCAN+rVV10 was typically 35 to 45% narrower than by G₀W₀ in our tests."], "values": {"refractive_index_at_long_wavelengths": 1.74, "electronic_permittivity": 3.04, "refractive_index_at_589_nm": 1.79, "refractive_index_at_589_nm_by_polarisation": {"at 23° from a": 1.64, "at 21° from b": 1.82, "at 25° from c": 1.91}, "birefringence_at_long_wavelengths": 0.24, "birefringence_at_589_nm": 0.269, "abbe_number": 20, "onset_of_direct_absorption_at_1_per_μm_eV": 4.06, "onset_above_band_gap_eV": 0.0, "onset_of_direct_absorption_at_10_per_μm_eV": 4.06, "direct_absorption_at_589_nm_per_μm": 0, "efficiency_of_an_ideal_solar_cell_0.5_μm_thick_by_direct_absorption_percent": 0.0}, "structure": {"cell": {"a": 6.957, "b": 7.848, "c": 11.329, "alpha": 89.79, "beta": 105.09, "gamma": 97.78}, "sites": [["C", "2i", 0.0973, 0.1284, 0.3072], ["C", "2i", 0.0868, 0.7473, 0.5297], ["C", "2i", 0.1095, 0.2199, 0.5142], ["C", "2i", 0.0988, 0.8345, 0.7333], ["C", "2i", 0.1547, 0.3358, 0.8578], ["C", "2i", 0.1965, 0.1578, 0.4296], ["C", "2i", 0.1934, 0.7729, 0.651], ["C", "2i", 0.2027, 0.8528, 0.8669], ["C", "2i", 0.2331, 0.3305, 0.9939], ["C", "2i", 0.2844, 0.6606, 0.0308], ["C", "2i", 0.2927, 0.4909, 0.0723], ["C", "2i", 0.3409, 0.8001, 0.1152], ["C", "2i", 0.3588, 0.4694, 0.1985], ["C", "2i", 0.405, 0.7726, 0.2394], ["C", "2i", 0.4147, 0.6064, 0.2821], ["H", "2i", 0.0243, 0.4044, 0.8324], ["H", "2i", 0.1153, 0.2045, 0.8201], ["H", "2i", 0.1152, 0.9165, 0.9161], ["H", "2i", 0.1726, 0.0823, 0.2437], ["H", "2i", 0.1893, 0.2412, 0.6097], ["H", "2i", 0.2685, 0.407, 0.819], ["H", "2i", 0.3457, 0.7431, 0.6805], ["H", "2i", 0.3535, 0.9259, 0.8844], ["H", "2i", 0.3305, 0.9297, 0.084], ["H", "2i", 0.362, 0.3386, 0.2283], ["H", "2i", 0.4466, 0.8817, 0.3039], ["H", "2i", 0.4625, 0.5849, 0.3791], ["O", "2i", 0.2196, 0.681, 0.9095], ["O", "2i", 0.2486, 0.1912, 0.0429], ["F", "2i", 0.176, 0.6873, 0.4496], ["F", "2i", 0.3885, 0.127, 0.4677]], "relaxed_in": "r²SCAN+rVV10", "starting_structure": "a measured one from the Crystallography Open Database"}, "ground_state": {"method": "r²SCAN+rVV10", "program": "dft", "energy_above_hull_meV_per_atom": 246, "magnetic_order": "none"}, "notes_on_the_results": {"notes": ["Every transition is moved up by 0.83 eV, which makes the least direct gap 4.06 eV, as in HSE06. That is also its band gap.", "The transition across r²SCAN+rVV10's least direct gap, at the zone-boundary point k = (0.5, 0, 0), is weak: its Kane energy 2|p|²/m is 0.74 eV, as a mean over polarisations. The first transition at that point whose mean Kane energy is 1 eV or more lies 1.08 eV higher. But absorption is strong just above that gap, so the transition across the least direct gap doesn't describe the edge.", "Some polarisation reaches 1 per μm at 4.06 eV, and at 4.99 eV all of them do, a spread of 0.92 eV. The first polarisation lies at 5° from b and the last at 36° from b, 39° apart.", "Up to 11 eV, the mean ε₂, smoothed by 0.1 eV, has 6 peaks, of which the lowest in energy and the most prominent are 2.3 at 4.3 eV, 1.9 at 5.1 eV, 5.6 at 5.9 eV and 4.0 at 6.5 eV.", "The remaining notes are on the crystal's structure and ground state.", "Its volume ends 8% smaller than in the measured structure from which it began. The calculation leaves out thermal and zero-point expansion."]}, "run_times": {"this_property": ["HSE06 single point with band energies (62 atoms, 12 k-points, bands at 7 k-points): 50 s on 16 vCPUs (Intel Xeon).", "r²SCAN+rVV10 single point with independent-particle optics (62 atoms, 32 k-points, 244 bands, k·p interpolation between the k-points): 72 s on 16 vCPUs (Intel Xeon).", "r²SCAN+rVV10 single point with independent-particle optics (62 atoms, 32 k-points, 1 k-point for the optics, 86 empty bands): 21 s on 16 vCPUs (AMD EPYC).", "Together these used 38 vCPU-minutes."]}}